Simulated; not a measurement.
{"material": "Cr₃Si on InP(110)", "family": "semiconductors under one contact", "design": {"semiconductor": "InP", "face": "(110)", "contact": "Cr3Si"}, "name": "Cr₃Si on InP(110)", "semiconductor": "InP", "semiconductor_face": "(110)", "contact": "Cr3Si", "contact_structure": "A15", "contact_space_group": "Pm-3n", "spin": "none, so any magnetic order is left out", "terminating_element": null, "segregated_element": null, "method": "Periodic cells of alternating semiconductor and contact, each with two interfaces and its own orientation of the contact, which takes the strain. The learned potential PET-MAD chose each cell's endings and arrangement. Our DFT code then relaxed all but the semiconductor's middle in r²SCAN (PAW, 480 eV). A barrier joins r²SCAN's Fermi level to the bulk's HSE06 band edges through the electrostatic potential in that middle, with spin–orbit coupling in the valence edge. It and the interface energy are means of the cell's two interfaces. The interface energy is against the bulk semiconductor and the strained contact, whose strain energy is the learned potential's, at the chemical potentials given, which are in the middle of any range that is left free, and against the pure element for any added atoms. That with no reservoir has each cell at the potentials that favour it least, of those that the two crystals allow. A relaxation has settled once its forces are under 0.12 eV/Å and the next step promises under 0.03 eV, or once they are under 0.35 eV/Å and two steps have gained under 0.03 eV.", "check_against_measurements": {"summary": "The calculated electron barriers were compared with 84 published values, for cleanly laid metals and a few silicides on 16 semiconductors, and their difference between two semiconductors under one contact was 0.42 eV off (root mean square), or 0.38 eV without two partly finished cases. Diamond, SiC, GaN and ZnO were then set aside, as their barriers had been 0.6 to 1.2 eV off in separate checks of changing the contact, and on the other eleven it was 0.30 eV off, against 0.58 eV for predicting none, with barriers that were 0.16 eV too low on average, and nearly 0.4 eV on ZnS, ZnTe and CdTe. The difference between two contacts on one III–V crystal was worse than predicting none, and so was that between two nitrides or other such compounds on Si or Ge. On Ge, counting a later comparison, six of the seven contacts that were calculated under 0.35 eV measure 0.49 to 0.60. The ordered alloys, InAs, GaSb, AlSb, AlP, BP, BAs, BeTe, CdSe, the polar faces of CdS, compound contacts on any of these but Si and Ge, hole barriers, interface energies and the effect of changing the face are unchecked.", "properties": {"electron barrier": {"bar": "missed, with an error in a change of 0.42 eV, against a bar of 0.40 and 1.50 for predicting no change, once two partly finished cases are counted", "least_change_taken_as_resolved": "0.45 eV"}}, "failed": {"a barrier's change between two contacts on one III–V crystal": "an error in a change of 0.22 eV, against a bar of 0.40 and 0.17 for predicting no change", "a barrier's change between two nitrides or other such compounds on Si or Ge": "an error in a change of 0.36 eV, against a bar of 0.40 and 0.26 for predicting no change"}}, "notes": ["with one cell, the barrier is that of the arrangement found, and another search could give a different one", "every interface is clean and at 0 K; the search lets the outer 3 to 4 Å of each crystal mix, which for a reactive metal can take up most or all of the contact, as that may be only 11 Å thick", "the search is short and can miss the lowest arrangement, and the barriers have no image lowering or band bending", "the k-mesh is shifted to leave out the zone's centre, so states at a band's very edge aren't sampled; a negative barrier means that the Fermi level lies in the band, and its size is rough", "VASP supplied the band edges' small steps from the k-mesh to the true extrema, and the spin–orbit shift"], "electron_barrier_eV": 0.4, "hole_barrier_eV": 0.94, "hse06_band_gap_eV": 1.34, "interface_energy_J_per_m2": 2.04, "interface_energy_with_no_reservoir_J_per_m2": 2.1, "values_are": "means over the cells", "cells_without_a_result": 0, "barrier_standard_error_eV": 0.14, "barrier_standard_error_is": "from the 0.14 eV by which such a contact's cells usually scatter", "chemical_potentials_against_the_elements_eV": {"In": -0.38, "P": -0.38, "Cr": -0.23, "Si": -0.7}, "cells": [{"contact_face": "(100)", "contact_strains_percent": [-1.2, -6.8], "area_angstrom2": 73.9, "formula": "Cr68In39P40Si23", "electron_barrier_eV": 0.4, "hole_barrier_eV": 0.94, "interface_energy_J_per_m2": 2.04, "k_mesh": [4, 2, 1], "largest_force_eV_per_angstrom": 0.051, "relaxation_settled": true, "thickest_mixed_layer_angstrom": 0.1, "contact_atoms": 91, "contact_atoms_over_3.6_angstrom_from_the_semiconductors": 61, "structure_from_the_learned_potential": {"lattice_angstrom": [[0.0, 5.904, 0.0], [-12.523, 0.0, 0.0], [0.765, -0.754, 40.771]], "species": ["Cr", "Cr", "Si", "Cr", "Cr", "Cr", "Cr", "Cr", "Cr", "Si", "Si", "Si", "Cr", "Cr", "Cr", "Cr", "Cr", "Cr", "Cr", "P", "Cr", "Cr", "Cr", "Cr", "Si", "Si", "Si", "P", "P", "P", "In", "In", "In", "In", "P", "In", "P", "In", "P", "P", "In", "P", "In", "In", "P", "In", "In", "In", "P", "P", "P", "In", "In", "In", "P", "P", "P", "In", "In", "In", "P", "P", "P", "In", "In", "In", "P", "P", "P", "In", "In", "In", "P", "P", "P", "In", "In", "In", "P", "P", "P", "P", "P", "In", "In", "In", "P", "In", "In", "P", "P", "P", "In", "P", "In", "P", "In", "P", "In", "In", "In", "P", "P", "In", "P", "Cr", "Si", "Cr", "Si", "Cr", "Si", "Cr", "Cr", "Cr", "Si", "Cr", "Cr", "Cr", "Cr", "Cr", "Cr", "Cr", "Si", "Cr", "Cr", "Si", "Cr", "Cr", "Cr", "Cr", "Cr", "Si", "Cr", "Si", "Cr", "Cr", "Cr", "Cr", "Si", "Si", "Si", "Si", "Cr", "Cr", "Cr", "Cr", "Cr", "Cr", "Cr", "Cr", "Cr", "Cr", "Cr", "Cr", "Si", "Si", "Si", "Si", "Cr", "Cr", "Cr", "Cr", "Cr", "Cr", "Cr", "Cr", "Cr", "Cr", "Cr", "Cr"], "cartesian_positions_angstrom": [[-3.23, 4.287, -15.953], [-1.607, 2.688, -15.952], [-7.093, 4.992, -15.902], [-0.077, 1.224, -15.9], [-7.898, 2.747, -15.894], [-4.766, 5.747, -15.9], [-6.322, 1.333, -15.889], [-9.465, 4.222, -15.891], [-11.022, 5.637, -15.882], [-0.91, 4.919, -15.888], [-10.259, 1.98, -15.84], [-3.935, 2.064, -15.842], [-11.842, 3.447, -14.632], [-5.534, 3.528, -14.618], [-8.647, 0.53, -14.588], [-2.449, 0.556, -14.47], [-7.886, 4.25, -13.773], [-2.44, 3.508, -13.78], [-0.134, 5.426, -13.749], [-7.071, 2.092, -13.669], [-4.687, 1.545, -13.661], [-6.329, 5.838, -13.651], [-9.395, 2.667, -13.646], [-11.075, 1.15, -13.608], [-10.244, 4.859, -13.606], [-0.743, 1.907, -13.602], [-4.14, 5.076, -13.591], [-1.922, 5.298, -12.386], [-2.897, 1.853, -12.223], [-9.868, 1.691, -11.538], [-8.132, 5.661, -11.428], [-11.875, 5.846, -11.264], [-5.264, 0.614, -11.078], [-2.247, 3.037, -9.702], [-4.296, 4.594, -9.51], [-6.167, 2.804, -9.412], [-12.49, 4.366, -9.343], [-10.347, 2.942, -9.335], [-8.234, 4.339, -9.265], [-2.102, 1.57, -7.456], [-4.138, 5.892, -7.31], [-10.432, 1.426, -7.296], [-0.054, 0.032, -7.286], [-8.296, 5.914, -7.266], [-6.218, 1.464, -7.237], [-10.436, 2.952, -5.218], [-6.262, 2.952, -5.218], [-2.087, 2.952, -5.218], [0.0, 4.428, -5.218], [-8.349, 4.428, -5.218], [-4.174, 4.428, -5.218], [-8.349, 0.0, -3.131], [-4.174, 0.0, -3.131], [0.0, 0.0, -3.131], [-10.436, 1.476, -3.131], [-6.262, 1.476, -3.131], [-2.087, 1.476, -3.131], [-6.262, 2.952, -1.044], [-2.087, 2.952, -1.044], [-10.436, 2.952, -1.044], [-8.349, 4.428, -1.044], [-4.174, 4.428, -1.044], [0.0, 4.428, -1.044], [-4.174, 0.0, 1.044], [0.0, 0.0, 1.044], [-8.349, 0.0, 1.044], [-6.262, 1.476, 1.044], [-2.087, 1.476, 1.044], [-10.436, 1.476, 1.044], [-2.087, 2.952, 3.131], [-10.436, 2.952, 3.131], [-6.262, 2.952, 3.131], [-4.174, 4.428, 3.131], [0.0, 4.428, 3.131], [-8.349, 4.428, 3.131], [0.0, 0.0, 5.218], [-8.349, 0.0, 5.218], [-4.174, 0.0, 5.218], [-2.087, 1.476, 5.218], [-10.436, 1.476, 5.218], [-6.262, 1.476, 5.218], [-12.516, 4.41, 7.286], [-4.18, 4.411, 7.293], [-2.078, 2.951, 7.302], [-6.292, 2.951, 7.305], [-10.422, 2.94, 7.31], [-8.355, 4.439, 7.328], [-4.187, 0.079, 9.292], [-12.48, 5.886, 9.349], [-6.314, 1.459, 9.405], [-10.426, 1.483, 9.41], [-2.055, 1.48, 9.415], [-8.402, 5.851, 9.46], [-4.221, 4.429, 11.311], [-2.03, 3.079, 11.423], [-12.453, 4.494, 11.477], [-6.332, 2.932, 11.489], [-8.475, 4.301, 11.544], [-10.602, 2.708, 11.713], [-11.74, 0.353, 13.272], [-4.134, 5.744, 13.431], [-6.377, 1.437, 13.645], [-2.403, 2.188, 13.812], [-8.309, 5.428, 13.864], [-10.456, 3.148, 14.53], [-4.626, 2.711, 14.668], [-6.326, 4.177, 15.758], [-0.949, 1.958, 15.765], [-0.122, 4.245, 15.764], [-7.128, 1.99, 15.797], [-9.468, 1.313, 15.802], [-5.493, 0.49, 15.817], [-2.439, 3.486, 15.824], [-10.331, 5.028, 15.82], [-3.203, 1.178, 15.865], [-8.642, 3.501, 15.918], [-11.826, 0.573, 15.944], [-4.038, 4.877, 15.968], [-7.904, 5.68, 16.794], [-11.083, 2.75, 16.808], [-1.654, 5.667, 16.862], [-4.77, 2.705, 16.903], [-6.355, 1.245, 18.051], [-0.868, 3.488, 18.058], [-11.834, 4.941, 18.058], [-9.494, 4.222, 18.059], [-2.436, 1.973, 18.079], [-8.7, 1.991, 18.068], [-5.572, 4.918, 18.082], [-7.121, 3.484, 18.082], [-10.26, 0.554, 18.078], [-0.102, 1.271, 18.098], [-4.012, 0.52, 18.109], [-3.21, 4.193, 18.121], [-4.794, 2.721, 19.23], [-1.651, 5.683, 19.191], [-11.041, 2.735, 19.186], [-7.915, 5.684, 19.165], [-3.212, 1.252, 20.351], [-0.085, 4.207, 20.33], [-9.476, 1.254, 20.343], [-6.357, 4.215, 20.352], [-4.013, 4.937, 20.358], [-0.876, 1.983, 20.35], [-10.268, 4.933, 20.34], [-7.14, 1.981, 20.342], [-2.428, 3.479, 20.355], [-11.818, 0.526, 20.345], [-8.691, 3.482, 20.338], [-5.564, 0.533, 20.35], [-4.787, 2.738, 21.485], [-1.649, 5.681, 21.491], [-11.042, 2.726, 21.478], [-7.917, 5.684, 21.484], [-3.222, 4.226, 22.606], [-0.084, 1.239, 22.602], [-9.476, 4.2, 22.616], [-6.354, 1.264, 22.622], [-2.433, 1.991, 22.612], [-11.821, 4.913, 22.627], [-8.694, 1.973, 22.629], [-5.563, 4.95, 22.623], [-0.873, 3.473, 22.602], [-10.266, 0.517, 22.63], [-7.14, 3.486, 22.624], [-4.006, 0.552, 22.641], [-4.776, 2.754, 23.78], [-1.661, 5.69, 23.799], [-11.045, 2.701, 23.778], [-7.921, 5.686, 23.802]]}, "structure_relaxed_in_r2scan": {"lattice_angstrom": [[0.0, 5.904, 0.0], [-12.523, 0.0, 0.0], [0.796, -0.785, 40.865]], "species": ["Cr", "Cr", "Si", "Cr", "Cr", "Cr", "Cr", "Cr", "Cr", "Si", "Si", "Si", "Cr", "Cr", "Cr", "Cr", "Cr", "Cr", "Cr", "P", "Cr", "Cr", "Cr", "Cr", "Si", "Si", "Si", "P", "P", "P", "In", "In", "In", "In", "P", "In", "P", "In", "P", "P", "In", "P", "In", "In", "P", "In", "In", "In", "P", "P", "P", "In", "In", "In", "P", "P", "P", "In", "In", "In", "P", "P", "P", "In", "In", "In", "P", "P", "P", "In", "In", "In", "P", "P", "P", "In", "In", "In", "P", "P", "P", "P", "P", "In", "In", "In", "P", "In", "In", "P", "P", "P", "In", "P", "In", "P", "In", "P", "In", "In", "In", "P", "P", "In", "P", "Cr", "Si", "Cr", "Si", "Cr", "Si", "Cr", "Cr", "Cr", "Si", "Cr", "Cr", "Cr", "Cr", "Cr", "Cr", "Cr", "Si", "Cr", "Cr", "Si", "Cr", "Cr", "Cr", "Cr", "Cr", "Si", "Cr", "Si", "Cr", "Cr", "Cr", "Cr", "Si", "Si", "Si", "Si", "Cr", "Cr", "Cr", "Cr", "Cr", "Cr", "Cr", "Cr", "Cr", "Cr", "Cr", "Cr", "Si", "Si", "Si", "Si", "Cr", "Cr", "Cr", "Cr", "Cr", "Cr", "Cr", "Cr", "Cr", "Cr", "Cr", "Cr"], "cartesian_positions_angstrom": [[-3.247, 4.331, -15.966], [-1.663, 2.783, -15.965], [-7.118, 5.059, -15.92], [-0.125, 1.29, -15.925], [-7.927, 2.824, -15.94], [-4.782, 5.815, -15.913], [-6.35, 1.377, -15.924], [-9.494, 4.28, -15.946], [-11.062, 5.725, -15.929], [-0.938, 4.994, -15.913], [-10.295, 2.055, -15.856], [-3.97, 2.118, -15.87], [-11.874, 3.529, -14.675], [-5.544, 3.572, -14.663], [-8.691, 0.607, -14.67], [-2.465, 0.61, -14.503], [-7.943, 4.281, -13.816], [-2.517, 3.55, -13.724], [-0.139, 5.562, -13.765], [-7.105, 2.14, -13.719], [-4.73, 1.582, -13.68], [-6.359, 5.897, -13.632], [-9.416, 2.751, -13.642], [-11.121, 1.224, -13.614], [-10.268, 4.949, -13.663], [-0.78, 2.022, -13.643], [-4.183, 5.12, -13.596], [-1.973, 5.358, -12.38], [-2.936, 1.833, -12.204], [-9.891, 1.657, -11.505], [-8.165, 5.591, -11.459], [-11.918, 5.885, -11.264], [-5.285, 0.653, -11.083], [-2.248, 3.045, -9.695], [-4.293, 4.622, -9.547], [-6.136, 2.81, -9.409], [-12.484, 4.359, -9.372], [-10.342, 2.936, -9.323], [-8.225, 4.325, -9.269], [-2.099, 1.57, -7.453], [-4.135, 5.886, -7.321], [-10.427, 1.418, -7.289], [-0.053, 0.022, -7.301], [-8.284, 5.909, -7.278], [-6.213, 1.463, -7.229], [-10.436, 2.952, -5.218], [-6.262, 2.952, -5.218], [-2.087, 2.952, -5.218], [0.0, 4.428, -5.218], [-8.349, 4.428, -5.218], [-4.174, 4.428, -5.218], [-8.349, 0.0, -3.131], [-4.174, 0.0, -3.131], [0.0, 0.0, -3.131], [-10.436, 1.476, -3.131], [-6.262, 1.476, -3.131], [-2.087, 1.476, -3.131], [-6.262, 2.952, -1.044], [-2.087, 2.952, -1.044], [-10.436, 2.952, -1.044], [-8.349, 4.428, -1.044], [-4.174, 4.428, -1.044], [0.0, 4.428, -1.044], [-4.174, 0.0, 1.044], [0.0, 0.0, 1.044], [-8.349, 0.0, 1.044], [-6.262, 1.476, 1.044], [-2.087, 1.476, 1.044], [-10.436, 1.476, 1.044], [-2.087, 2.952, 3.131], [-10.436, 2.952, 3.131], [-6.262, 2.952, 3.131], [-4.174, 4.428, 3.131], [0.0, 4.428, 3.131], [-8.349, 4.428, 3.131], [0.0, 0.0, 5.218], [-8.349, 0.0, 5.218], [-4.174, 0.0, 5.218], [-2.087, 1.476, 5.218], [-10.436, 1.476, 5.218], [-6.262, 1.476, 5.218], [-12.521, 4.406, 7.287], [-4.177, 4.403, 7.291], [-2.076, 2.936, 7.318], [-6.285, 2.937, 7.321], [-10.422, 2.94, 7.308], [-8.347, 4.427, 7.313], [-4.176, 0.053, 9.309], [-12.474, 5.864, 9.376], [-6.298, 1.438, 9.417], [-10.418, 1.449, 9.366], [-2.055, 1.476, 9.434], [-8.387, 5.82, 9.462], [-4.227, 4.45, 11.372], [-2.035, 3.113, 11.416], [-12.458, 4.501, 11.524], [-6.31, 2.904, 11.512], [-8.489, 4.208, 11.5], [-10.654, 2.638, 11.672], [-11.765, 0.414, 13.275], [-4.101, 5.822, 13.468], [-6.433, 1.347, 13.648], [-2.397, 2.205, 13.804], [-8.39, 5.395, 13.754], [-10.508, 3.142, 14.568], [-4.644, 2.762, 14.712], [-6.336, 4.243, 15.753], [-0.89, 1.969, 15.728], [-0.111, 4.284, 15.792], [-7.117, 2.051, 15.81], [-9.448, 1.334, 15.819], [-5.512, 0.548, 15.841], [-2.445, 3.538, 15.822], [-10.32, 5.102, 15.703], [-3.204, 1.232, 15.885], [-8.658, 3.52, 15.93], [-11.874, 0.644, 15.951], [-4.009, 4.923, 15.969], [-7.886, 5.729, 16.831], [-11.067, 2.791, 16.875], [-1.655, 5.72, 16.874], [-4.779, 2.76, 16.921], [-6.363, 1.287, 18.077], [-0.866, 3.512, 18.083], [-11.829, 4.994, 18.083], [-9.495, 4.279, 18.055], [-2.444, 2.047, 18.087], [-8.703, 2.05, 18.103], [-5.558, 4.962, 18.109], [-7.115, 3.517, 18.098], [-10.268, 0.585, 18.113], [-0.109, 1.311, 18.13], [-4.016, 0.564, 18.138], [-3.203, 4.247, 18.153], [-4.792, 2.762, 19.256], [-1.648, 5.728, 19.202], [-11.043, 2.776, 19.202], [-7.917, 5.725, 19.177], [-3.206, 1.29, 20.382], [-0.09, 4.247, 20.36], [-9.484, 1.292, 20.376], [-6.36, 4.257, 20.384], [-4.007, 4.988, 20.404], [-0.867, 2.026, 20.391], [-10.261, 4.976, 20.376], [-7.14, 2.029, 20.38], [-2.434, 3.511, 20.395], [-11.826, 0.556, 20.389], [-8.703, 3.518, 20.366], [-5.578, 0.57, 20.39], [-4.787, 2.77, 21.516], [-1.651, 5.717, 21.538], [-11.052, 2.764, 21.525], [-7.922, 5.727, 21.517], [-3.225, 4.255, 22.668], [-0.091, 1.28, 22.671], [-9.48, 4.238, 22.66], [-6.358, 1.296, 22.676], [-2.44, 2.03, 22.659], [-11.826, 4.96, 22.671], [-8.707, 2.018, 22.662], [-5.572, 4.985, 22.671], [-0.869, 3.509, 22.646], [-10.261, 0.556, 22.679], [-7.136, 3.516, 22.667], [-4.007, 0.583, 22.675], [-4.782, 2.785, 23.853], [-1.672, 5.724, 23.862], [-11.045, 2.741, 23.85], [-7.923, 5.72, 23.868]]}}], "notes_on_the_results": {"notes": ["the search could add or remove atoms at the chemical potentials given, as if from a reservoir, and the interface energy includes what that gained; had the two crystals been their only source, with pure elements left over, the same cells would give 2.10 J/m², or less if those elements reacted in turn"]}, "run_times": ["structure search with the learned potential PET-MAD, 3 runs (111 to 186 atoms): 692 to 996 s each on 16 vCPUs (Intel Xeon).", "r²SCAN relaxation in our DFT code (170 atoms): 399 s on 16 vCPUs (AMD EPYC).", "r²SCAN single point in our DFT code (170 atoms): 846 s on 16 vCPUs (AMD EPYC)."]}